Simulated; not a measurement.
{"formula": "CaScCu2", "space_group": "P4/mmm", "property": "electric field gradients and quadrupole couplings", "method": {"name": "r²SCAN", "program": "dft", "known_error": "In our tests on 74 crystals, 83 quadrupole couplings of various elements lay typically 10% from the measured ones, and within 25% four times in five, though small ones can be far off."}, "notes": ["The gradients are for atoms at rest. Vzz is the tensor's principal value of largest size. A coupling is the size of eQVzz/h, for the isotope's tabulated quadrupole moment Q (Stone, IAEA, INDC(NDS)-0833, 2021)."], "caution": "Some of these results are doubtful; see the notes after them.", "values": {"sites": {"Ca": {"Vzz_1e21_V_per_m2": -2.46, "asymmetry": 0.0, "isotope": "43Ca", "quadrupole_coupling_size_MHz": 2.43, "highest_NQR_line_MHz": 0.52}, "Sc": {"Vzz_1e21_V_per_m2": 2.13, "asymmetry": 0.0, "isotope": "45Sc", "quadrupole_coupling_size_MHz": 11.3, "highest_NQR_line_MHz": 2.43}, "Cu": {"Vzz_1e21_V_per_m2": -2.28, "asymmetry": 0.0, "Vzz_axis": "along c (towards a neighbouring Cu)", "isotope": "63Cu", "quadrupole_coupling_size_MHz": 12.1, "highest_NQR_line_MHz": 6.06}}}, "structure": {"cell": {"a": 3.368, "c": 6.848}, "sites": [["Ca", "1a", 0, 0, 0], ["Sc", "1b", 0, 0, 0.5], ["Cu", "2h", 0.5, 0.5, 0.3013]], "relaxed_in": "r²SCAN", "starting_structure": "a calculated one from the Alexandria database"}, "ground_state": {"method": "r²SCAN", "program": "dft", "energy_above_hull_meV_per_atom": 50, "magnetic_order": "none"}, "notes_on_the_results": {"notes": ["By Löwdin's projections, Cu's d orbitals hold 9.72 electrons, and dxy + dx²−y² − (dxz + dyz)/2 − dz² is −0.01, with z along the axis of Vzz. These counts move charge from anions to cations, so they compare only between sites with like neighbours, and to about 0.03 electron. A positive imbalance makes Vzz more positive, but uneven p orbitals, which aren't counted, often outweigh it.", "At Ca and Sc, a coarser mesh of k-points may change the gradient by up to a quarter, or by 0.04 × 10²¹ V/m² where it is small."]}, "run_times": {"this_property": ["r²SCAN single point with electric field gradients (4 atoms, 12,672 k-points): 22 s on 16 vCPUs (AMD EPYC).", "r²SCAN single point with electric field gradients (4 atoms, 5,202 k-points): 22 s on 4 vCPUs (AMD EPYC).", "r²SCAN single point (4 atoms, 2,700 k-points): 24 s on 4 vCPUs (AMD EPYC).", "Together these used 8.9 vCPU-minutes."]}}